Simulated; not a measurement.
{"formula": "BaO3", "space_group": "Aea2", "property": "piezoelectric response", "method": {"name": "r²SCAN, from the Berry phases and stresses of strained cells, the Born charges and the vibrations at Γ, at 0 K", "program": "dft", "known_error": "In our tests of r²SCAN on three crystals like wurtzite, d₃₃ was 2 to 20% from the measured one, and a soft crystal's coefficients, or those whose electrons' and atoms' parts largely cancel, can be much further off."}, "notes": ["The coefficients are the independent ones of one domain, in Voigt's notation, with x along a and y in the plane of a and b. e is for a held strain, and d for a free crystal.", "The remaining notes are on the crystal's structure and ground state.", "The gap in r²SCAN is typically 20 to 30% too narrow, by our tests."], "values": {"largest_longitudinal_e_C_per_m2": 0.6, "largest_longitudinal_d_pC_per_N": 12.5, "largest_shear_d_pC_per_N": 20.1, "size_of_hydrostatic_d_pC_per_N": 7.0, "largest_longitudinal_g_mV_m_per_N": 167, "largest_thickness_coupling_k2_percent": 7.0, "largest_shear_thickness_coupling_k2_percent": 9.7, "largest_clamped_film_e31f_C_per_m2": 0.72, "largest_harvesting_figure_GPa": 7.6, "e_C_per_m2": {"e15": 0.24, "e24": 0.09, "e31": -0.04, "e32": 0.36, "e33": -0.6}, "d_pC_per_N": {"d15": 12.0, "d24": 8.0, "d31": -5.9, "d32": 11.4, "d33": -12.5}, "elastic_constants_GPa": {"C11": 69.3, "C12": 60.9, "C13": 25.9, "C22": 112, "C23": 45.0, "C33": 77.1, "C44": 11.4, "C55": 19.7, "C66": 22.9}}, "structure": {"cell": {"a": 5.863, "b": 7.225, "c": 6.33}, "sites": [["Ba", "4a", 0, 0, 0], ["O", "4a", 0, 0, 0.4721], ["O", "8b", 0.093, 0.1436, 0.6061]], "relaxed_in": "r²SCAN", "starting_structure": "a calculated one from the Open Quantum Materials Database"}, "ground_state": {"method": "r²SCAN", "program": "dft", "energy_above_hull_meV_per_atom": 103, "magnetic_order": "none"}, "notes_on_the_results": {"notes": ["The longitudinal e is largest in size along c, at −0.60 C/m². Of that, +0.23 comes from the electrons with the atoms held, and −0.83 from the atoms' shifts, to which the vibration at 170 cm⁻¹ (76% O and 24% Ba, by kinetic energy) gives −0.88.", "A plate's most nearly longitudinal thickness vibration has a coupling k² of up to 7.0%, with the plate's normal along c. Along it, the static permittivity with the cell held is 7.1, and the stiffness against stretching is 77 GPa. A shear thickness vibration's k² is up to 9.7%, with the normal along (x, y, z) = (0.00, 0.53, 0.85). Its motion is along (x, y, z) = (0.00, 0.84, −0.55), with an e of 0.40 C/m² in size and a stiffness at zero field of 22.2 GPa. The static permittivity along that normal is 7.4.", "In a film that its substrate holds in the plane, the transverse coefficient e₃₁,f, which is the charge on its faces for a stretch in the plane, is up to 0.72 C/m² in size, with the film's normal along c. With that normal, e₃₁,f is +0.72 C/m² for a stretch along (x, y, z) = (0.00, 1.00, 0.00), against +0.17 for one across that. Of the +0.72, −0.17 comes from the electrons with the atoms held, and +0.89 from the atoms' shifts, to which the vibration at 170 cm⁻¹ (76% O and 24% Ba, by kinetic energy) gives +1.12. The harvesting figure e₃₁,f²/ε is up to 7.6 GPa, with the normal along c, where the film's relative permittivity is 7.6.", "In size, the largest longitudinal d is 12.5 pC/N, along c. The largest voltage coefficient g of a plate with electrodes on its faces, which is d over the free crystal's permittivity, both along its normal, is 167 mV m/N, along c. The largest shear coefficient of any cut is 20.1 pC/N in size, with the field along (x, y, z) = (0.00, 0.54, 0.84), and the shear in a plane that contains the field. The hydrostatic coefficient, which is the polarisation that an equal pressure on all sides gives, is 7.0 pC/N in size. For a field along the polar axis, in whichever sense gives the larger result, the least of the three principal strain coefficients is −11.4 pC/N."]}, "run_times": {"this_property": ["r²SCAN DFPT Γ-point phonons, permittivity and Born charges with their ground state (8 atoms, 128 k-points, further k-points of its own for the field's response): 16 s on 16 vCPUs (AMD EPYC).", "r²SCAN single point with Berry-phase polarisation, 7 runs (8 atoms, 5×5×5 k-mesh): 12 to 17 s each on 4 vCPUs (AMD EPYC), summing to 99 s.", "Together these used 11 vCPU-minutes."]}}